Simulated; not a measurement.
{"formula": "RbKS", "space_group": "Pnma", "property": "point defect", "of": {"defect": "interstitial S"}, "method": {"name": "r²SCAN+rVV10 supercell at one k-point, searched from several starting structures in PBEsol, corrected for its size, and set against HSE06's band edges", "program": "VASP 6.6.1, with our DFT code for the band edges and the permittivity, and pydefect 0.10.1 for the correction"}, "notes": ["Charges from +4 to −2 were calculated, in a supercell of 48 atoms whose images lie 12.4 Å apart. There, at one mean-value k-point, away from Γ, VASP relaxed 24 defect structures with PBEsol, and then, with r²SCAN+rVV10, the best at each charge that the defect held. A relaxation stops, often at its first step in the second functional, once it is predicted to gain under 4 meV more in the first or 8 meV in the second, and that gain is counted. One that runs out of steps may have up to 50 meV left. The size correction (after Kumagai and Oba) uses a static permittivity of 7.3 to 8.0 by axis.", "Each charge's spin was chosen at a k-point that splits degenerate levels, and in PBEsol unless another came close there, so a higher one may be the true one. Only its likeliest places were calculated, so a lower one may have been missed. Only the nearest neighbours are listed, so longer bonds may be left out.", "The remaining notes are on the crystal's structure and ground state.", "The gap in r²SCAN+rVV10 is typically 20 to 30% too narrow, by our tests."], "caution": "Some of these results are doubtful; see the notes after them.", "structure": {"cell": {"a": 8.135, "b": 4.977, "c": 9.38}, "sites": [["Rb", "4c", 0.0209, 0.25, 0.1821], ["K", "4c", 0.1502, 0.25, 0.576], ["S", "4c", 0.2635, 0.25, 0.8923]], "relaxed_in": "r²SCAN+rVV10", "starting_structure": "a calculated one from the Materials Project"}, "values": {"stable_charges": null, "transition_levels": null, "formation_energy_with_fermi_level_at_valence_band_top_eV": null, "formation_energy_with_fermi_level_in_mid_gap_eV": null}, "ground_state": {"method": "r²SCAN+rVV10", "program": "our DFT code", "energy_above_hull_meV_per_atom": 0, "magnetic_order": "none"}, "notes_on_the_results": {"notes": ["The band edges are HSE06's, by our DFT code, 3.4 eV apart. Aligned by the mean electrostatic potential, HSE06's valence-band top lies 0.42 eV below r²SCAN+rVV10's, and its conduction-band bottom 0.11 eV above r²SCAN+rVV10's, whose gap is 2.88 eV with the supercell's settings. Unless it is said below, a deep level stays put while those edges move, so its depth changes by that edge's shift.", "The defect's levels aren't settled, since at a charge of −2 the whole cell rearranged. Started from the same rearrangement, the perfect supercell gains nothing that matters in PBEsol, so the rearrangement is the defect's own, and reaches too far for this cell.", "The study goes on without counting those runs of the defect, so none of the numbers below is settled. That leaves no calculated state at a charge of −2, though one there may be stable. It may lie far lower, so any formation energy below may be far too high, and any charge beyond those that were calculated is a guess. As the Fermi level rises through the gap, the defect's charge goes from +2 to 0, then −1. (+2/0) lies 0.03 eV above the valence-band top and 3.38 eV below the conduction-band bottom. It takes more than one electron at once (negative U), and there the charge +1 lies 0.27 eV higher. (0/−1) lies 3.01 eV above the valence-band top and 0.40 eV below the conduction-band bottom.", "At a charge of −1, with one unpaired electron and 84% of the atoms' spin on two S, it has 1 S at 2.71 Å, 3 Rb at 2.99 to 3.13 Å and 4 K at 3.17 to 3.26 Å, and one S atom has moved 1.2 Å away from it. At a charge of 0, it has 1 S at 2.10 Å, and one S atom has moved 1.0 Å away from it. At a charge of +2, it has 2 S at 2.09 Å, and one S atom has moved 1.2 Å towards it.", "Formation energy, not settled: 0.40 eV with the Fermi level in mid-gap (0.34 eV at the valence-band top and 0.00 eV at the conduction-band bottom), under the conditions of growth that favour the defect most, with a chemical potential, counted from the element at 0 K, of −0.64 eV for S, in equilibrium with solid RbKS₂ from OQMD. Under the conditions that favour it least, it costs 3.17 eV more.", "At a charge of −1 the defect can capture a hole from the valence-band top, which frees 3.01 eV. Its luminescence isn't settled, since its levels aren't, so these numbers are only for information. The atoms then move, by 4.9 amu^½ Å in mass-weighted distance, and give 1.69 eV to phonons, so the emission peaks at 1.32 eV. Of that relaxation, 0.28 eV is the correction for the cell's size, mostly for the ions' polarisation beyond it. The motion and its forces are only those within the cell. By the forces that set off that motion, the phonons' mean energy is 24 meV, and so the Huang–Rhys factor is 71. That makes the band 0.47 eV wide at half its height in the cold, and 0.72 eV at 300 K. The two states' parabolas cross 0.26 eV up, which is the classical barrier to capture without light. Any error in HSE06's gap passes into these energies.", "At a charge of −2 at least one starting structure didn't settle, or rearranged the whole cell, and is left out. That near the valence-band top, and at so high a charge, (+2/0) may not lie in the gap at all, given the error of the correction for the cell's size. (+2/0) lies inside r²SCAN+rVV10's own valence band, and is in the gap only if it really stays put while that edge moves to HSE06's.", "These further numbers aren't settled. A state at a charge of −2 isn't counted, since the whole cell rearranged. If it is counted, then by r²SCAN+rVV10's own states, at +4, +3, +2, +1, 0, −1 and −2, (−1/−2) lies 0.34 eV below the conduction-band bottom.", "The remaining notes are on the crystal's structure and ground state.", "Learned potentials relaxed some other structures of this formula and put them higher, and DFT didn't calculate them, so one may still be lower."], "on_the_method": {"known_error": "This sort of defect wasn't checked systematically, but donors' levels deeper than 0.1 eV were 0.4 eV from measured ones on average, and anion vacancies' 0.6 eV; formation energies were 0.5 eV off for Schottky and Frenkel pairs, nearly all in halides, and a like calculation of neutral oxygen vacancies was 0.8 eV off."}}, "run_times": {"this_property": ["Our DFT code, r²SCAN single point, 2 runs (12 atoms): 12 s (24 k-points) and 26 s (108 k-points) on 4 vCPUs (AMD EPYC).", "Our DFT code, r²SCAN single point with band energies (12 atoms, 24 k-points, bands at 54 k-points): 8 s on 16 vCPUs (AMD EPYC).", "Our DFT code, r²SCAN single point with band energies (12 atoms, 24 k-points, bands at 4 k-points): 13 s on 4 vCPUs (AMD EPYC).", "Our DFT code, HSE06 single point (12 atoms, 45 k-points): 69 s on 16 vCPUs (AMD EPYC).", "Our DFT code, r²SCAN single point with band energies (12 atoms, 54 k-points, bands at 4 k-points): 10 s on 4 vCPUs (AMD EPYC).", "Our DFT code, r²SCAN DFPT Γ-point phonons, permittivity and Born charges with their ground state (12 atoms, 54 k-points, further k-points of its own for the field's response): 37 s on 16 vCPUs (AMD EPYC).", "pydefect, finite-size charge corrections, 26 runs: 2 to 3 s each on 4 vCPUs, summing to 55 s.", "Its runs, timed or not, include those on the perfect crystal, and any on an element, but not those behind its hull of competing phases."]}}